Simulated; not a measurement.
{"formula": "YAgSn", "space_group": "P6_3mc", "property": "surface energy and work function", "of": {"face": "(0 0 0 1)", "terminations": ["half a plane of Y, with Ag at 1.38 Å beneath it as cut", "half a plane of Y, with Sn at 1.63 Å beneath it as cut"]}, "method": {"name": "r²SCAN on a slab", "program": "dft", "known_error": "In our r²SCAN tests, work functions were 0.2 eV too low on average and up to 0.7 (37 faces of 16 crystals), and five elements' mean surface energies within 21% of measurement; compounds' are untested."}, "notes": ["The surface stress is rough: in our test on one face of a metal, it went from 0.8 to 1.9 N/m with the mesh and the thickness.", "The cut leaves half of one plane on each side, and a face that ends in a whole plane can have very different values.", "The cut breaks 15.6 Y–Ag (3.05 to 3.59 Å), 15.6 Y–Sn (3.17 to 3.43 Å), 5.2 Ag–Sn (3.01 Å) and 5.2 Y–Y (3.72 Å) bonds per nm², for the two new faces together.", "The slab's two sides differ, so its energy and stress are their means, and any pair of numbers is in the order of the terminations.", "The slab is bare and stoichiometric. A learned potential (PET-OMat) chose its cut and starting positions, from which r²SCAN relaxed it, with its middle held. A reconstruction may have been missed, and no other thickness was tried.", "The values leave out spin–orbit coupling."], "caution": "The crystal's structure or ground state is in some doubt; see the notes after the results.", "structure": {"cell": {"a": 4.705, "c": 7.447}, "sites": [["Y", "2a", 0, 0, 0], ["Ag", "2b", "1/3", "2/3", 0.1854], ["Sn", "2b", "1/3", "2/3", 0.7806]], "relaxed_in": "r²SCAN", "starting_structure": "a calculated one from the Materials Project", "slab": {"atoms": 24, "thickness_A": 14.9, "surface_cell": {"a": 4.71, "b": 8.15, "gamma": 90.0}}}, "values": {"mean_surface_energy_J_per_m2": 1.34, "work_function_eV": [2.24, 2.72], "mean_tensile_surface_stress_averaged_over_directions_N_per_m": -0.1, "outer_atoms_move_out_from_slab_middle_A": [{"Y": -0.39}, {"Y": -0.33}]}, "ground_state": {"method": "r²SCAN", "program": "dft", "energy_above_hull_meV_per_atom": 0, "magnetic_order": "none"}, "notes_on_the_results": {"notes": ["Another cut of this face gives 1.36 J/m², as the mean of its two sides.", "The remaining notes are on the crystal's structure and ground state.", "Learned potentials relaxed some other structures of this formula and put them higher, and DFT didn't calculate them, so one may still be lower."]}, "run_times": {"this_property": ["The learned potential PET-OMat, first guess at the structure, which DFT may not use (6 atoms): 9 s on 4 vCPUs (AMD EPYC).", "The learned potential PET-OMat, screening and relaxations of candidate slabs, 3 runs (at most 112 atoms): from 28 s (1 face) to 2.4 min (12 faces) on 16 vCPUs (AMD EPYC), summing to 3.4 min.", "r²SCAN relaxation in a fixed cell, 6 runs (cell with vacuum): from 18 s (12 atoms, 64 k-points, 5 steps) to 5.3 min (60 atoms, 16 k-points, 6 steps) on 16 vCPUs (Intel Xeon), summing to 11 min.", "r²SCAN single point, 7 runs: from 32 s (12 atoms, 756 k-points) to 3.4 min (60 atoms, 30 k-points, cell with vacuum) on 16 vCPUs, summing to 9.1 min.", "r²SCAN single point, 4 runs: from 25 s (6 atoms, 1,296 k-points) to 1.8 min (6 atoms, 1,536 k-points) on 4 vCPUs (Intel Xeon), summing to 4.8 min.", "Together these used 6.6 vCPU-hours.", "These runs were for 6 cuts of its faces together."]}}